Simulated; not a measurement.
{"formula": "Ca6Br5Cl7", "space_group": "Amm2", "property": "spin–orbit splittings at the band edges", "method": {"name": "r²SCAN with spin–orbit coupling", "program": "dft", "known_error": "In our tests on 11 semiconductors with no atom heavier than tellurium, r²SCAN's split-off energies were typically 5% under the measured ones (in Carrier and Wei, arXiv:cond-mat/0403409), while its gaps are usually too narrow, and its spin splittings have had only one test against measurement (Sakano et al., arXiv:1205.3005)."}, "notes": ["The bands, and so the gap, were made self-consistent with spin–orbit coupling, with no atom moved.", "The remaining notes are on the crystal's structure and ground state.", "The gap of a halide in r²SCAN+rVV10 is typically 25 to 35% too narrow, by our tests."], "values": {"r²SCAN_gap_without_the_coupling_eV": 5.4, "r²SCAN_gap_with_the_coupling_eV": 5.37, "valence_top_at": "Γ", "conduction_bottom_at": "Γ", "valence_spin_splitting_meV": 0, "valence_spin_splitting_coefficient_α_eV_Å": 0.05, "conduction_spin_splitting_meV": 0, "conduction_spin_splitting_coefficient_α_eV_Å": "under 0.05"}, "structure": {"cell": {"a": 12.661, "b": 8.936, "c": 9.54}, "sites": [["Ca", "2a", 0, 0, 0], ["Ca", "2b", 0.5, 0, 0.4848], ["Ca", "4c", 0.1617, 0, 0.4815], ["Ca", "4c", 0.3329, 0, 0.9832], ["Br", "2a", 0, 0, 0.6919], ["Br", "4c", 0.3308, 0, 0.6836], ["Br", "4c", 0.3318, 0, 0.2835], ["Cl", "2a", 0, 0, 0.2906], ["Cl", "4e", 0.5, 0.1953, 0.9836], ["Cl", "8f", 0.1653, 0.1957, 0.9883]], "relaxed_in": "r²SCAN+rVV10", "starting_structure": "a calculated one from the Alexandria database"}, "ground_state": {"method": "r²SCAN+rVV10", "program": "dft", "energy_above_hull_meV_per_atom": 15, "magnetic_order": "none"}, "notes_on_the_results": {"notes": ["Without the coupling, neither edge is a threefold level that lies clear of the other bands, so no split-off energy is given.", "Spins at the valence edge: the band's two branches lie within 1 meV of each other. Near Γ they part by 2αk, with a linear coefficient α of 0.05 eV Å along [0 1 0] and next to nothing across it. The spins keep mostly to one axis, along [1 0 0]. Their component along it makes up 97% of their squared length, with each direction of k weighted by its splitting squared. Rashba's pattern makes up 68% of the spins' squared length, with the same weights.", "Spins at the conduction edge: the band's two branches lie within 1 meV of each other. Near Γ they have no splitting that is linear in k, or one with a coefficient under 0.05 eV Å."]}, "run_times": {"this_property": ["r²SCAN single point, 2 runs (18 atoms): 19 s (18 k-points) and 42 s (72 k-points) on 4 vCPUs (Intel Xeon).", "r²SCAN single point with band energies (18 atoms, 18 k-points, bands at 41 k-points): 32 s on 16 vCPUs (Intel Xeon).", "r²SCAN single point with band energies (18 atoms, 18 k-points, bands at 4 k-points): 23 s on 4 vCPUs (Intel Xeon).", "r²SCAN+SOC single point with band energies (18 atoms, 18 k-points, with a search for the band edges over many further k-points): 2.6 min on 16 vCPUs (Intel Xeon).", "Together these used 56 vCPU-minutes."]}}